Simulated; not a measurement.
{"formula": "GaPO4", "space_group": "I-4", "property": "electric field gradients and quadrupole couplings", "method": {"name": "r²SCAN", "program": "dft", "known_error": "In our tests on 74 crystals, 83 quadrupole couplings of various elements lay typically 10% from the measured ones, and within 25% four times in five, though small ones can be far off."}, "notes": ["The gradients are for atoms at rest. Vzz is the tensor's principal value of largest size. A coupling is the size of eQVzz/h, for the isotope's tabulated quadrupole moment Q (Stone, IAEA, INDC(NDS)-0833, 2021).", "The remaining notes are on the crystal's structure and ground state.", "The gap in r²SCAN is typically 20 to 30% too narrow, by our tests."], "caution": "The crystal's structure or ground state is in some doubt; see the notes after the results.", "values": {"sites": {"Ga": {"Vzz_1e21_V_per_m2": 0.67, "asymmetry": 0.0, "Vzz_axis": "along c", "isotope": "69Ga", "quadrupole_coupling_size_MHz": 2.77, "highest_NQR_line_MHz": 1.39}, "P": {"Vzz_1e21_V_per_m2": -0.152, "asymmetry": 0.0}, "O": {"Vzz_1e21_V_per_m2": 11.1, "asymmetry": 0.37, "isotope": "17O", "quadrupole_coupling_size_MHz": 6.87, "highest_NQR_line_MHz": 2.01}}}, "structure": {"cell": {"a": 4.906, "c": 7.413}, "sites": [["Ga", "2a", 0, 0, 0], ["P", "2c", 0, 0.5, 0.25], ["O", "8g", 0.1365, 0.2793, 0.1344]], "relaxed_in": "r²SCAN", "starting_structure": "a calculated one from the Alexandria database"}, "ground_state": {"method": "r²SCAN", "program": "dft", "energy_above_hull_meV_per_atom": 7, "magnetic_order": "none"}, "notes_on_the_results": {"notes": ["By Löwdin's projections, Ga's p orbital along the axis of Vzz holds 0.37 electrons, and the two across it 0.38 each on average. These counts move charge from anions to cations, so they compare only between sites with like neighbours, and to about 0.03 electron. In our tests an imbalance of under 0.2 electron followed the gradient poorly.", "The remaining notes are on the crystal's structure and ground state.", "The crystal lies 7 meV per atom above another structure of this formula, a measured one (COD 1518035) in space group P3_121."]}, "run_times": {"this_property": ["r²SCAN single point with electric field gradients (6 atoms, 432 k-points): 8 s on 4 vCPUs (Intel Xeon).", "r²SCAN single point (6 atoms, 432 k-points): 9 s on 4 vCPUs (Intel Xeon).", "Together these used 68 vCPU-seconds."]}}